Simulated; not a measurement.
{"formula": "K3SbS4", "space_group": "Cmc2_1", "property": "relaxed structure and ground state", "method": {"name": "rVV10", "program": "VASP 6.6.1", "in_general": "The crystal is relaxed with density functional theory in VASP, a plane-wave PAW code, using rVV10, a nonlocal van der Waals functional, with spin. DFT starts from a learned potential's guess (PET-MAD or PET-OMat) where that lies near the starting structure, and from the starting structure too where the guess goes far. A few collinear magnetic orders are tried wherever a moment survives, and the relaxation keeps the starting symmetry unless such an order lowers it. All this is at 0 K, for perfectly ordered crystals, without zero-point energy, spin–orbit coupling or a Hubbard U. VASP gives the energies, forces and stresses, and our own optimiser moves the atoms and the cell, with the stress corrected for the finite cutoff."}, "structure": {"cell": {"a": 10.622, "b": 11.254, "c": 7.669}, "sites": [["K", "4a", 0, 0.204, 0], ["K", "8b", 0.2244, 0.471, 0.009], ["Sb", "4a", 0, 0.2548, 0.5008], ["S", "4a", 0, 0.0671, 0.352], ["S", "4a", 0, 0.4134, 0.2921], ["S", "8b", 0.1834, 0.2699, 0.68]], "relaxed_in": "rVV10", "starting_structure": "a measured one from the Crystallography Open Database", "before_relaxation": {"space_group": "Cmc2_1", "cell": {"a": 10.712, "b": 11.289, "c": 7.705}, "sites": [["K", "4a", 0, 0.2007, 0], ["K", "8b", 0.2232, 0.4699, 0.0078], ["Sb", "4a", 0, 0.2547, 0.4996], ["S", "4a", 0, 0.071, 0.3553], ["S", "4a", 0, 0.4091, 0.2957], ["S", "8b", 0.1778, 0.2692, 0.6748]]}}, "values": {"volume_Å3_per_atom": 28.65, "density_g_per_cm3": 2.66, "formation_energy_eV_per_atom": -0.966, "band_gap_eV": 1.89, "least_direct_gap_eV": 1.89, "magnetic_order": "none"}, "measured": ["Measured at an unlisted temperature: a = 10.712 Å, b = 11.289 Å and c = 7.705 Å (Bensch and Dürichen, Zeitschrift für Kristallographie - New Crystal Structures 212, 95, 1997; COD 8103946). The relaxed volume is 1.6% smaller. In the measured cell, the relaxed fractional coordinates put every atom within 0.07 Å of its measured place."], "notes_on_the_results": {"notes": ["Relaxed K₃SbS₄: space group Cmc2_1, 16 atoms in the primitive cell, 28.65 Å³ per atom, 2.66 g/cm³", "Neighbours: K1 has 7 S (5 at 3.11 to 3.26 and 2 at 3.65 Å). K2 has 6 S at 3.17 to 3.42 Å [1 more S at 4.08 Å]. Sb has 4 S (2 at 2.39 and 2 at 2.40 Å) [SbS₄ tetrahedron]. S1 has 1 Sb at 2.40 Å and 4 K (1 at 3.11, 2 at 3.19 and 1 at 3.26 Å). S2 has 1 Sb at 2.40 Å and 5 K (2 at 3.19, 1 at 3.25 and 2 at 3.29 Å). S3 has 1 Sb at 2.39 Å and 5 K at 3.17 to 3.65 Å. The shortest K–K distance is 3.84 Å and K–Sb 3.87 Å.", "Formation energy: −0.966 eV per atom, from bcc K (space group Im-3m), rhombohedral Sb (space group R-3m) and orthorhombic S₈ (space group Fddd).", "Magnetism: no moments survive from a start with parallel spins.", "Band gap (rVV10): 1.89 eV, direct, at Γ."]}, "run_times": {"this_calculation": ["VASP, rVV10 single point, 2 runs (16 atoms): 1.8 min (48 k-points) and 2.5 min (16 k-points, spin-polarised, light settings) on 32 vCPUs.", "The learned potential PET-OMat, finite-difference Hessian to precondition DFT's relaxation (16 atoms): 11 s on 4 vCPUs (Intel Xeon).", "VASP, rVV10 relaxation (16 atoms, 16 k-points, 4 steps): 3.6 min on 32 vCPUs (AMD EPYC).", "VASP, rVV10 single point with band energies (16 atoms, 3×3×3 k-mesh, bands at 37 k-points): 6.0 min on 32 vCPUs (Intel Xeon).", "Together these used 7.4 vCPU-hours."]}}